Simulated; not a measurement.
{"formula": "RhPdZnGa", "space_group": "F-43m", "property": "relaxed structure and formation energy", "method": {"name": "r²SCAN", "program": "dft", "known_error": "On alloys and other crystals with few anions or none in our tests, it missed measured formation enthalpies by 0.05 eV per atom and volumes by 1.5% on average. Its competing phases and elements may have used any of our builds. Put on one zero, their energies agreed within 0.13 meV per atom in nine of ten, but about one magnetic run in fifty ended in another state."}, "notes": ["A learned potential took the relaxation's first steps, and DFT finished it. No distortion of lower symmetry was looked for, except any that an order of spins or orbitals brings, so the crystal may be unstable against one.", "The hull is built from a list of measured and predicted phases of these elements, in the same method. Most of those were relaxed by a learned potential and then loosely by DFT, which in a few left the potential's cell as it was.", "In our tests the cohesive energies of 22 transition metals missed by 0.4 eV per atom on average, and a compound carries its elements' errors in proportion.", "The states at the Fermi level are averaged over about 0.1 eV.", "Our list of phases has no other structure of this formula, so none was compared."], "caution": "Some of these results are doubtful; see the notes after them.", "structure": {"cell": {"a": 6.031}, "sites": [["Rh", "4a", 0, 0, 0], ["Pd", "4b", 0.5, 0.5, 0.5], ["Zn", "4c", 0.25, 0.25, 0.25], ["Ga", "4d", 0.75, 0.75, 0.75]], "relaxed_in": "r²SCAN", "before_relaxation": {"source": "a calculated one from the Alexandria database", "space_group": "F-43m", "cell": {"a": 6.103}, "sites": [["Rh", "4a", 0, 0, 0], ["Pd", "4b", 0.5, 0.5, 0.5], ["Zn", "4c", 0.25, 0.25, 0.25], ["Ga", "4d", 0.75, 0.75, 0.75]]}}, "values": {"formation_energy_eV_per_atom": -0.628, "energy_above_hull_meV_per_atom": 43, "cohesive_energy_eV_per_atom": 4.09, "band_gap_eV": 0.0, "states_at_fermi_level_per_eV_per_atom": 0.46, "unenhanced_sommerfeld_coefficient_mJ_per_K2_per_mol_of_atoms": 1.08, "density_g_per_cm3": 10.43, "volume_Å3_per_atom": 13.71, "magnetic_order": "none", "dimensions_of_bonding": 3, "is_polar": false, "nearest_neighbours_Å": {"Pd–Zn": 2.61, "Rh–Ga": 2.61, "Rh–Zn": 2.61}, "neighbours": {"Rh": "4 Ga at 2.61 Å, 4 Zn at 2.61 Å and 6 Pd at 3.02 Å", "Pd": "4 Zn at 2.61 Å, 4 Ga at 2.61 Å and 6 Rh at 3.02 Å", "Zn": "4 Rh at 2.61 Å, 4 Pd at 2.61 Å and 6 Ga at 3.02 Å", "Ga": "4 Rh at 2.61 Å, 4 Pd at 2.61 Å and 6 Zn at 3.02 Å"}, "lowest_mixture_of_other_formulas": [{"formula": "Rh4ZnGa3", "space_group": "R-3m", "share_of_atoms": 0.5, "formation_energy_eV_per_atom": -0.732, "structure_is_by_analogy": true}, {"formula": "PdZn", "space_group": "P4/mmm", "share_of_atoms": 0.375, "formation_energy_eV_per_atom": -0.596, "structure_is_from": "the Materials Project"}, {"formula": "PdGa", "space_group": "P2_13", "share_of_atoms": 0.125, "formation_energy_eV_per_atom": -0.656, "structure_is_from": "the Materials Project"}], "energy_above_that_mixture_meV_per_atom": 43}, "notes_on_the_results": {"notes": ["In a separate calculation of its elastic constants at 0 K, a strain lowered the structure's energy, so it came out mechanically unstable. These values are for it undistorted.", "The formation energy is relative to fcc Rh, fcc Pd (ferromagnetic in r²SCAN, unlike the real metal; the moments lower that metal by about 10 meV per Pd atom), hcp Zn and α-Ga.", "No lower state came from starting with parallel or opposed spins."]}, "run_times": {"relaxation_and_ground_state": ["The learned potential PET-MAD, first guess at the structure, which DFT may not use (4 atoms): 10 s on 4 vCPUs (Intel Xeon).", "r²SCAN single point, 7 runs: from 6 s (4 atoms, 8×8×8 k-mesh, light settings) to 16 s (8 atoms, 256 k-points, spin-polarised, light settings) on 4 vCPUs, summing to 75 s.", "r²SCAN relaxation, 2 runs (4 atoms): 11 s (16×16×16 k-mesh, 3 steps) and 14 s (9×9×9 k-mesh, 4 steps) on 4 vCPUs.", "r²SCAN single point with band energies (4 atoms, 9×9×9 k-mesh, bands at 145 k-points): 10 s on 4 vCPUs (Intel Xeon).", "Together these used 8.0 vCPU-minutes."]}}